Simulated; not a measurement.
{"formula": "EuUI6", "space_group": "C2/c", "property": "surface energy and work function", "of": {"face": "(0 0 1)", "termination": "3 I, with EuU at 1.78 Å beneath it as cut"}, "method": {"name": "r²SCAN+rVV10 on a slab", "program": "dft", "known_error": "In our r²SCAN tests on four faces of Fe and Ni, work functions were 0.25 to 1.0 eV too low, and Fe's mean surface energy matched measurement; other magnets' are untested."}, "notes": ["The slab was started in the crystal's magnetic order, and no other was tried at the face.", "Its f electrons can settle in other orbitals than the crystal's, which isn't checked directly. In our tests that moved a metal's surface energy by about 0.1 J/m², and made an oxide's far too high.", "The surface stress is rough: in our test on one face of a metal, it went from 0.8 to 1.9 N/m with the mesh and the thickness.", "Layers, chains or molecules can stay where the learned potential left them, with forces under the limit, so the outer atoms' moves are unsure.", "The moments are sizes, for each element's outermost atoms, however deep those lie. Each is within a sphere whose radius is about 0.4 of its atom's shortest bond, so a change in that bond at the face changes the value by that alone.", "The cut breaks no bond between nearest neighbours.", "The slab is bare and stoichiometric. A learned potential (PET-OMat) chose its cut and starting positions, from which r²SCAN+rVV10 relaxed it. A reconstruction may have been missed, and no other thickness was tried.", "The values leave out spin–orbit coupling.", "The remaining notes are on the crystal's structure and ground state.", "r²SCAN can make the volume of a compound of divalent Eu 5% too small.", "A partly filled 5f shell has several states in r²SCAN, and a calculation can end in one that is up to 0.1 eV per atom above the lowest, with another gap and another ranking of the magnetic orders.", "The ground state's moments on uranium are the spins alone, without the orbital moments that spin–orbit coupling brings. The real moments on uranium, and their order, may be quite different, or they may vanish.", "The ground state's band edges weren't searched for again with spin–orbit coupling, so its gap with that may be too wide. The ground state's two gaps alone don't show whether spin–orbit coupling has inverted the bands.", "r²SCAN+rVV10 can choose the wrong magnetic order, or give one to a crystal that really has none."], "caution": "The crystal's structure or ground state is in some doubt; see the notes after the results.", "structure": {"cell": {"a": 7.745, "b": 13.294, "c": 14.244, "beta": 100.21}, "sites": [["Eu", "4e", 0, 0.0809, 0.25], ["U", "4e", 0, 0.4162, 0.25], ["I", "8f", 0.1148, 0.2564, 0.1217], ["I", "8f", 0.1169, 0.4221, 0.6249], ["I", "8f", 0.1384, 0.0842, 0.6214]], "relaxed_in": "r²SCAN+rVV10", "starting_structure": "a calculated one from the Open Quantum Materials Database", "slab": {"atoms": 16, "thickness_A": 14.0, "surface_cell": {"a": 7.74, "b": 7.69, "gamma": 120.2}}}, "values": {"surface_energy_J_per_m2": 0.088, "cleavage_energy_meV_per_A2": 11.0, "work_function_eV": 5.51, "tensile_surface_stress_averaged_over_directions_N_per_m": 0.0, "outer_atoms_move_out_from_slab_middle_A": {"I": 0.0}, "moment_within_spheres_of_topmost_atoms_μB": {"Eu": 6.7, "U": 2.27}, "their_moment_within_spheres_in_the_crystal_μB": {"Eu": 6.73, "U": 2.26}}, "ground_state": {"method": "r²SCAN+rVV10", "program": "dft", "energy_above_hull_meV_per_atom": 0, "magnetic_order": "ferromagnetic", "kind_of_order_is_decided_in_this_method": false}, "notes_on_the_results": {"notes": ["The slab has a gap of 0.10 eV, at whose middle the Fermi level is taken.", "The remaining notes are on the crystal's structure and ground state.", "The magnetic order is undecided, since the lowest states are too close to rank with confidence.", "r²SCAN puts europium's filled 4f states too high, so the real gap may be much wider than r²SCAN's. r²SCAN puts the filled 5f levels of uranium too high and the empty ones too low, so the real gap may be much wider than r²SCAN's, as it was by 1.5 to 2 eV in our tests of three dioxides."]}, "run_times": {"this_property": ["The learned potential PET-OMat, first guess at the structure, which DFT may not use (16 atoms): 11 s on 4 vCPUs (AMD EPYC).", "The learned potential PET-OMat, screening and relaxations of candidate slabs, 3 runs (at most 96 atoms): from 60 s (1 face) to 11 min (17 faces) on 16 vCPUs (AMD EPYC), summing to 14 min.", "r²SCAN+rVV10 relaxation in a fixed cell, 3 runs (spin-polarised, cell with vacuum): from 2.1 min (16 atoms, 25 k-points, 5 steps) to 25 min (32 atoms, 15 k-points, 19 steps) on 16 vCPUs (Intel Xeon), summing to 32 min.", "r²SCAN+rVV10 single point, 6 runs (spin-polarised): from 4.0 min (16 atoms, 56 k-points, cell with vacuum) to 12 min (32 atoms, 28 k-points, cell with vacuum) on 16 vCPUs, summing to 47 min.", "r²SCAN+rVV10 single point with band energies (16 atoms, 56 k-points, bands at 20 k-points, spin-polarised, cell with vacuum): 4.1 min on 16 vCPUs (Intel Xeon).", "Together these used 26 vCPU-hours.", "These runs were for 3 cuts of its faces together."]}}